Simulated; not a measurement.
{"formula": "Sb2AsSe2", "space_group": "C2/m", "property": "phonon spectrum", "method": {"name": "harmonic phonons by finite displacements in r²SCAN+rVV10", "program": "The DFT code for the forces and phonopy 4.13 for the interpolation, with our own scripts for the force constants and sums", "known_error": "In our tests of r²SCAN on insulators without moments, the highest optical frequency at Γ, without any longitudinal shift, was typically 1.3% from the measured one (91 crystals) and the entropy at 298 K 1.2% (62), with nine in ten within about 6 and 4%, but one soft polar mode was 30% too low."}, "notes": ["The force constants are from frozen waves at 6 distinct wavevectors, on a superlattice that is at least 8 Å across. The softest waves were calculated again with more k-points.", "The band gap in r²SCAN+rVV10 is too small for Born charges, so the LO–TO splitting is left out near Γ, and the top of each band of modes may be too low. So may the highest frequency, and any gap between the bands may be too wide or not be real.", "The sums over the modes are given whether or not the crystal survives to each temperature, and leave out anharmonicity and thermal expansion.", "An instability between the calculated wavevectors could be missed, as could a weak one to a uniform strain.", "The Debye temperature is that of a Debye spectrum with the same mean frequency, and can lie far from the usual one, which rests on the sound waves.", "Wavevectors q are in the reciprocal axes of the conventional cell.", "The values leave out spin–orbit coupling."], "caution": "Some of these results are doubtful; see the notes after them.", "values": {"has_imaginary_modes": false, "highest_frequency_cm-1": 251, "optical_frequencies_at_gamma_cm-1": [35, 40, 42, 42, 63, 66, 79, 83, 88, 88, 96, 106, 123, 123, 130, 137, 155, 170, 180, 191, 192, 198, 206, 206, 214, 220, 251], "frequencies_at_zone_boundary_cm-1": {"q = (0, 0, 1/2)": [19, 19, 24, 36, 36, 38, 41, 62, 66, 82, 85, 86, 93, 97, 103, 123, 125, 128, 138, 167, 178, 180, 191, 199, 200, 206, 208, 214, 219, 251], "q = (1, 0, 1/2)": [19, 29, 35, 39, 42, 48, 57, 63, 75, 78, 80, 94, 101, 101, 108, 121, 124, 129, 138, 159, 166, 181, 192, 195, 200, 207, 210, 220, 237, 249], "q = (1/2, 1/2, 0)": [28, 42, 58, 59, 62, 71, 73, 74, 79, 80, 96, 98, 102, 117, 117, 118, 120, 134, 134, 147, 150, 179, 179, 180, 192, 198, 198, 219, 220, 246], "q = (1/2, 1/2, 1/2)": [30, 42, 56, 61, 65, 68, 70, 76, 81, 81, 96, 96, 105, 116, 116, 117, 122, 134, 135, 141, 155, 178, 179, 180, 192, 197, 199, 219, 220, 247], "q = (1, 0, 0)": [30, 34, 36, 37, 44, 47, 49, 61, 78, 83, 86, 92, 95, 104, 106, 120, 125, 128, 138, 163, 166, 181, 192, 195, 200, 209, 209, 221, 236, 249]}, "dispersion_cm-1": {"(ζ, 0, 0)": {"ζ = 0": [0, 0, 0, 35, 40, 42, 42, 63, 66, 79, 83, 88, 88, 96, 106, 123, 123, 130, 137, 155, 170, 180, 191, 192, 198, 206, 206, 214, 220, 251], "ζ = 1/2*": [23, 29, 36, 37, 41, 41, 49, 62, 69, 83, 85, 89, 91, 102, 106, 122, 124, 129, 137, 159, 170, 180, 192, 195, 200, 206, 208, 217, 229, 250], "ζ = 1": [30, 34, 36, 37, 44, 47, 49, 61, 78, 83, 86, 92, 95, 104, 106, 120, 125, 128, 138, 163, 166, 181, 192, 195, 200, 209, 209, 221, 236, 249]}, "(0, ζ, 0)": {"ζ = 0": [0, 0, 0, 35, 40, 42, 42, 63, 66, 79, 83, 88, 88, 96, 106, 123, 123, 130, 137, 155, 170, 180, 191, 192, 198, 206, 206, 214, 220, 251], "ζ = 1/2*": [20, 38, 56, 58, 67, 68, 68, 76, 78, 83, 94, 99, 102, 116, 117, 117, 120, 133, 135, 147, 148, 178, 179, 181, 191, 197, 198, 217, 221, 247], "ζ = 1": [30, 34, 36, 37, 44, 47, 49, 61, 78, 83, 86, 92, 95, 104, 106, 120, 125, 128, 138, 163, 166, 181, 192, 195, 200, 209, 209, 221, 236, 249]}, "(0, 0, ζ)": {"ζ = 0": [0, 0, 0, 35, 40, 42, 42, 63, 66, 79, 83, 88, 88, 96, 106, 123, 123, 130, 137, 155, 170, 180, 191, 192, 198, 206, 206, 214, 220, 251], "ζ = 1/4*": [6, 17, 21, 31, 36, 42, 44, 62, 66, 81, 85, 85, 92, 96, 104, 122, 124, 129, 138, 161, 174, 180, 191, 194, 200, 206, 207, 214, 219, 251], "ζ = 1/2": [19, 19, 24, 36, 36, 38, 41, 62, 66, 82, 85, 86, 93, 97, 103, 123, 125, 128, 138, 167, 178, 180, 191, 199, 200, 206, 208, 214, 219, 251]}}, "density_of_states": {"bin_width_cm-1": 20, "percent_of_modes": [1, 7, 8, 13, 13, 10, 10, 5, 3, 16, 7, 2, 3]}, "mean_frequency_cm-1": 124, "mean_frequency_by_element_cm-1": {"Sb": 103, "As": 156, "Se": 130}, "debye_temperature_of_the_mean_frequency_K": 239, "widest_gap_cm-1": 9, "branch_groups": [{"branches": 29, "range_cm-1": [0, 237], "kinetic_energy_percent": {"Se": 41, "Sb": 41, "As": 17}}, {"branches": 1, "range_cm-1": [246, 251], "kinetic_energy_percent": {"As": 98}}], "zero_point_energy_meV_per_atom": 23.1, "vibrational_free_energy_meV_per_atom": {"50 K": 22, "100 K": 15, "200 K": -12, "298 K": -50, "600 K": -211, "1000 K": -485}, "vibrational_entropy_J_per_K_mol_atoms": {"50 K": 7.4, "100 K": 17.9, "200 K": 32.6, "298 K": 42.0, "600 K": 59.1, "1000 K": 71.8}, "isochoric_heat_capacity_J_per_K_mol_atoms": {"50 K": 11.1, "100 K": 18.8, "200 K": 23.0, "298 K": 24.0, "600 K": 24.7, "1000 K": 24.9}, "isochoric_specific_heat_at_298_K_J_per_g_K": 0.252, "mean_on_site_force_constant_N_per_m": {"Sb": 104, "As": 128, "Se": 90}, "rms_displacement_along_one_axis_at_298_K_Å": null, "rms_displacement_along_one_axis_at_0_K_Å": null, "rms_displacement_by_axis_at_298_K_Å": null}, "structure": {"cell": {"a": 11.144, "b": 4.035, "c": 12.978, "beta": 114.29}, "sites": [["Sb", "4i", 0.0875, 0, 0.3982], ["Sb", "4i", 0.288, 0, 0.837], ["As", "4i", 0.1145, 0, 0.0117], ["Se", "4i", 0.328, 0, 0.4207], ["Se", "4i", 0.4805, 0, 0.77]], "relaxed_in": "r²SCAN+rVV10", "starting_structure": "a calculated one, made by putting other elements into a structure from the Materials Project or the Crystallography Open Database and relaxing it with the learned potential PET-OMat"}, "ground_state": {"method": "r²SCAN+rVV10", "program": "dft", "energy_above_hull_meV_per_atom": 0, "magnetic_order": "none"}, "notes_on_the_results": {"notes": ["With so small a gap the electrons are smeared by 0.15 eV, as a metal's are, which can put some of them across it.", "No mode is imaginary at the wavevectors that were calculated. Between them the interpolation dips to 19i cm⁻¹ in a few modes, which is probably its own error. Calculated directly at q = (2/5, 0, −2/5), where it gave 18i, the lowest mode is 19 cm⁻¹.", "The zone's boundary is listed only where a wave doubles the cell. The softest mode there has 58% of its kinetic energy on Sb and 41% on Se, and moves the atoms mostly along a.", "The displacements are unsettled and may be far off, and the sums at 50 to 200 K are less sure than the rest, since they rest on the longest waves, which the interpolation makes too soft.", "The dispersion's lines are in the reciprocal axes of the conventional cell, and run from Γ up to the wave that doubles the primitive cell. A point with * is interpolated, which is least sure for the lowest branches, and can make a real mode imaginary. On a superlattice under 10 Å across, a low mode with * can be off by half or more, as one was in our test of HfVGe. Here the interpolation may well make the lowest modes too soft. Without the LO–TO splitting, its longitudinal modes may be too low at ζ = 0, and any interpolated point is less sure.", "The remaining notes are on the crystal's structure and ground state.", "In r²SCAN+rVV10, a gap as narrow as this crystal's is often half the real one, or less."]}, "run_times": {"this_property": ["r²SCAN+rVV10 single point, 115 runs: from 10 s (10 atoms, 288 k-points) to 6.0 min (50 atoms, 75 k-points) on 16 vCPUs (AMD EPYC), summing to 2.9 h.", "phonopy, phonon spectrum and thermal properties from given force constants (10 atoms): 2 s on 4 vCPUs (AMD EPYC).", "phonopy, phonon density of states from given force constants (10 atoms): 2 s on 4 vCPUs (AMD EPYC).", "phonopy, phonon dispersion from given force constants (10 atoms): 2 s on 4 vCPUs (AMD EPYC).", "Together these used 47 vCPU-hours."]}}